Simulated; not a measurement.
{"series": "Exchange of hydroxide, oxide or water for L, with a charge of 0, to give Nb(V) with 1 × L, at a net charge of −1", "what_changes": "the ligand L", "about": "These values are gathered from the members' own records, and the series may have further members that aren't given here. A pair of members is compared in the methods that have both. The methods disagree on it if two put it in opposite orders, each by more than any stated margin, and it's otherwise too close to tell if one is within that margin. Signs are counted likewise. A percentage is null where the mean size is within the margin. Agreement between methods doesn't show that they're right.", "quantities": [{"quantity": "log₁₀ K of exchange, with 12 outer waters", "methods_and_checks": ["Single points in def2-TZVPD and SMD water, with any CCSD(T) in a local approximation (DLPNO) and near its basis limit, on B3LYP-D4's structures and vibrations of the lowest forms that a learned potential proposed, at 25 °C. Any CCSD(T) has ωB97M-V's outer waters. All methods share their arrangements, which scatter by about 6 kJ/mol a solute, so small differences between members may be chance. We found too few measured constants of this sort to check it. As a rough guide, this is the check of our binding constants. Against 553 binding constants that were measured, or follow from measured constants, ωB97M-V's values with 12 outer waters were 2.5 powers of ten off on average (50% of their mean size), with a mean error of +1.8.", {"for": ["L-tartrate, as C₄H₆O₆", "acetate, as C₂H₄O₂", "catecholate, as C₆H₆O₂", "fluoride, as HF", "glycinate, as C₂H₅NO₂", "malonate, as C₃H₄O₄", "oxalate, as C₂H₂O₄", "peroxide, as H₂O₂", "phosphate, as H₃PO₄", "silicate, as H₄SiO₄"], "about": "The local approximation can err more for a metal's oxo ions than for other species. On seven such reactions it was within 0.04 eV of canonical CCSD(T) for four, and off by 1.0, 2.2 and 2.3 powers of ten for the rest, the last being for HMnO₄'s pKa with no outer waters, which it puts at −2.0 against the canonical −4.3 (about 50% off)."}], "members": [{"member": "L-tartrate, as C₄H₆O₆", "note": "[NbO(OH)₄(H₂O)]⁻ + C₄H₆O₆ ⇌ [NbO(C₄H₄O₆)(OH)₂]⁻ + 3 H₂O.", "ωB97M-V": 8.8, "PBE0-D3(BJ)": 10.5, "r²SCAN-D4": 8.3, "CCSD(T)": 9.9}, {"member": "acetate, as C₂H₄O₂", "note": "[NbO(OH)₄(H₂O)]⁻ + C₂H₄O₂ ⇌ [NbO(C₂H₃O₂)(OH)₃(H₂O)]⁻ + H₂O.", "ωB97M-V": 4.5, "PBE0-D3(BJ)": 4.6, "r²SCAN-D4": 3.8, "CCSD(T)": 4.8}, {"member": "catecholate, as C₆H₆O₂", "note": "[NbO(OH)₄(H₂O)]⁻ + C₆H₆O₂ ⇌ [NbO(C₆H₄O₂)(OH)₂(H₂O)]⁻ + 2 H₂O.", "ωB97M-V": 7.6, "r²SCAN-D4": 8.2}, {"member": "citrate, as C₆H₈O₇", "note": "[NbO(OH)₄(H₂O)]⁻ + C₆H₈O₇ ⇌ [Nb(C₆H₅O₇)(OH)₃]⁻ + 3 H₂O.", "ωB97M-V": 10.4, "PBE0-D3(BJ)": 12.8, "r²SCAN-D4": 11.0}, {"member": "fluoride, as HF", "note": "[NbO(OH)₄(H₂O)]⁻ + HF ⇌ [NbOF(OH)₃(H₂O)]⁻ + H₂O.", "ωB97M-V": 5.7, "PBE0-D3(BJ)": 5.2, "r²SCAN-D4": 3.7, "CCSD(T)": 5.4}, {"member": "glycinate, as C₂H₅NO₂", "note": "[NbO(OH)₄(H₂O)]⁻ + C₂H₅NO₂ ⇌ [NbO(C₂H₄NO₂)(OH)₃]⁻ + 2 H₂O.", "ωB97M-V": 2.6, "PBE0-D3(BJ)": 3.4, "r²SCAN-D4": 1.1, "CCSD(T)": 3.1}, {"member": "malonate, as C₃H₄O₄", "note": "[NbO(OH)₄(H₂O)]⁻ + C₃H₄O₄ ⇌ [NbO(C₃H₂O₄)(OH)₂(H₂O)]⁻ + 2 H₂O.", "PBE0-D3(BJ)": 10.2, "r²SCAN-D4": 8.9, "CCSD(T)": 11.0}, {"member": "oxalate, as C₂H₂O₄", "note": "[NbO(OH)₄(H₂O)]⁻ + C₂H₂O₄ ⇌ [NbO(C₂O₄)(OH)₂(H₂O)]⁻ + 2 H₂O.", "ωB97M-V": 14.0, "PBE0-D3(BJ)": 15.1, "r²SCAN-D4": 12.7, "CCSD(T)": 15.1}, {"member": "peroxide, as H₂O₂", "note": "[NbO(OH)₄(H₂O)]⁻ + H₂O₂ ⇌ [NbO(O₂)(OH)₂(H₂O)₂]⁻ + H₂O.", "ωB97M-V": 7.3, "PBE0-D3(BJ)": 7.2, "r²SCAN-D4": 8.3}, {"member": "phosphate, as H₃PO₄", "note": "[NbO(OH)₄(H₂O)]⁻ + H₃PO₄ ⇌ [NbO(HPO₄)(OH)₂(H₂O)]⁻ + 2 H₂O.", "ωB97M-V": 4.6, "PBE0-D3(BJ)": 5.0, "r²SCAN-D4": 2.6, "CCSD(T)": 6.2}, {"member": "silicate, as H₄SiO₄", "note": "[NbO(OH)₄(H₂O)]⁻ + H₄SiO₄ ⇌ [NbO(H₃SiO₄)(OH)₃(H₂O)]⁻ + H₂O.", "ωB97M-V": 1.8, "PBE0-D3(BJ)": 2.2, "r²SCAN-D4": 0.7, "CCSD(T)": 2.1}]}, {"quantity": "log₁₀ K of exchange, with no outer waters", "methods_and_checks": ["Single points in def2-TZVPD and SMD water, with any CCSD(T) in a local approximation (DLPNO) and near its basis limit, on B3LYP-D4's structures and vibrations of the lowest forms that a learned potential proposed, at 25 °C. Each species' form was chosen by ωB97M-V, allowing for outer waters, and so needn't be its lowest without them, or in another method. We found too few measured constants of this sort to check it. As a rough guide, this is the check of our binding constants. Against 553 binding constants that were measured, or follow from measured constants, ωB97M-V's values with no outer waters were 9.3 powers of ten off on average (185% of their mean size), with a mean error of +9.3.", {"for": ["L-tartrate, as C₄H₆O₆", "acetate, as C₂H₄O₂", "catecholate, as C₆H₆O₂", "fluoride, as HF", "glycinate, as C₂H₅NO₂", "malonate, as C₃H₄O₄", "oxalate, as C₂H₂O₄", "peroxide, as H₂O₂", "phosphate, as H₃PO₄", "silicate, as H₄SiO₄"], "about": "The local approximation can err more for a metal's oxo ions than for other species. On seven such reactions it was within 0.04 eV of canonical CCSD(T) for four, and off by 1.0, 2.2 and 2.3 powers of ten for the rest, the last being for HMnO₄'s pKa with no outer waters, which it puts at −2.0 against the canonical −4.3 (about 50% off)."}], "members": [{"member": "L-tartrate, as C₄H₆O₆", "note": "[NbO(OH)₄(H₂O)]⁻ + C₄H₆O₆ ⇌ [NbO(C₄H₄O₆)(OH)₂]⁻ + 3 H₂O.", "ωB97M-V": 13.7, "PBE0-D3(BJ)": 14.0, "r²SCAN-D4": 13.0, "LC-ωPBE-D3(BJ)": 15.0, "CCSD(T)": 14.9}, {"member": "acetate, as C₂H₄O₂", "note": "[NbO(OH)₄(H₂O)]⁻ + C₂H₄O₂ ⇌ [NbO(C₂H₃O₂)(OH)₃(H₂O)]⁻ + H₂O.", "ωB97M-V": 5.1, "PBE0-D3(BJ)": 5.8, "r²SCAN-D4": 5.9, "LC-ωPBE-D3(BJ)": 5.4, "CCSD(T)": 5.4}, {"member": "catecholate, as C₆H₆O₂", "note": "[NbO(OH)₄(H₂O)]⁻ + C₆H₆O₂ ⇌ [NbO(C₆H₄O₂)(OH)₂(H₂O)]⁻ + 2 H₂O.", "PBE0-D3(BJ)": 10.4, "r²SCAN-D4": 10.4, "LC-ωPBE-D3(BJ)": 10.1}, {"member": "citrate, as C₆H₈O₇", "note": "[NbO(OH)₄(H₂O)]⁻ + C₆H₈O₇ ⇌ [Nb(C₆H₅O₇)(OH)₃]⁻ + 3 H₂O.", "ωB97M-V": 16.7, "PBE0-D3(BJ)": 19.3, "r²SCAN-D4": 18.7, "LC-ωPBE-D3(BJ)": 19.1}, {"member": "fluoride, as HF", "note": "[NbO(OH)₄(H₂O)]⁻ + HF ⇌ [NbOF(OH)₃(H₂O)]⁻ + H₂O.", "ωB97M-V": 11.6, "PBE0-D3(BJ)": 11.3, "r²SCAN-D4": 12.0, "LC-ωPBE-D3(BJ)": 12.0, "CCSD(T)": 11.2}, {"member": "glycinate, as C₂H₅NO₂", "note": "[NbO(OH)₄(H₂O)]⁻ + C₂H₅NO₂ ⇌ [NbO(C₂H₄NO₂)(OH)₃]⁻ + 2 H₂O.", "ωB97M-V": 6.4, "PBE0-D3(BJ)": 6.2, "r²SCAN-D4": 4.7, "LC-ωPBE-D3(BJ)": 7.0, "CCSD(T)": 7.0}, {"member": "malonate, as C₃H₄O₄", "note": "[NbO(OH)₄(H₂O)]⁻ + C₃H₄O₄ ⇌ [NbO(C₃H₂O₄)(OH)₂(H₂O)]⁻ + 2 H₂O.", "ωB97M-V": 13.1, "PBE0-D3(BJ)": 13.7, "r²SCAN-D4": 12.9, "LC-ωPBE-D3(BJ)": 14.0, "CCSD(T)": 13.8}, {"member": "oxalate, as C₂H₂O₄", "note": "[NbO(OH)₄(H₂O)]⁻ + C₂H₂O₄ ⇌ [NbO(C₂O₄)(OH)₂(H₂O)]⁻ + 2 H₂O.", "ωB97M-V": 19.2, "PBE0-D3(BJ)": 19.5, "r²SCAN-D4": 18.6, "LC-ωPBE-D3(BJ)": 19.9, "CCSD(T)": 20.3}, {"member": "peroxide, as H₂O₂", "note": "[NbO(OH)₄(H₂O)]⁻ + H₂O₂ ⇌ [NbO(O₂)(OH)₂(H₂O)₂]⁻ + H₂O.", "ωB97M-V": 5.6, "PBE0-D3(BJ)": 5.6, "r²SCAN-D4": 7.3, "LC-ωPBE-D3(BJ)": 5.1}, {"member": "phosphate, as H₃PO₄", "note": "[NbO(OH)₄(H₂O)]⁻ + H₃PO₄ ⇌ [NbO(HPO₄)(OH)₂(H₂O)]⁻ + 2 H₂O.", "ωB97M-V": 14.2, "PBE0-D3(BJ)": 14.7, "r²SCAN-D4": 13.7, "LC-ωPBE-D3(BJ)": 15.1, "CCSD(T)": 15.7}, {"member": "silicate, as H₄SiO₄", "note": "[NbO(OH)₄(H₂O)]⁻ + H₄SiO₄ ⇌ [NbO(H₃SiO₄)(OH)₃(H₂O)]⁻ + H₂O.", "ωB97M-V": 4.4, "PBE0-D3(BJ)": 4.6, "r²SCAN-D4": 4.4, "LC-ωPBE-D3(BJ)": 4.7, "CCSD(T)": 4.8}]}, {"quantity": "the product's shortest bond from the centre to that ligand, in Å", "methods_and_checks": ["B3LYP-D4 in C-PCM water, with no outer waters. Each species' form was chosen by ωB97M-V, allowing for outer waters, and so needn't be its lowest without them, or in another method."], "members": [{"member": "L-tartrate, as C₄H₆O₆", "note": "In [NbO(C₄H₄O₆)(OH)₂]⁻.", "B3LYP-D4": 2.129}, {"member": "acetate, as C₂H₄O₂", "note": "In [NbO(C₂H₃O₂)(OH)₃(H₂O)]⁻.", "B3LYP-D4": 2.164}, {"member": "catecholate, as C₆H₆O₂", "note": "In [NbO(C₆H₄O₂)(OH)₂(H₂O)]⁻.", "B3LYP-D4": 2.071}, {"member": "citrate, as C₆H₈O₇", "note": "In [Nb(C₆H₅O₇)(OH)₃]⁻.", "B3LYP-D4": 1.953}, {"member": "fluoride, as HF", "note": "In [NbOF(OH)₃(H₂O)]⁻.", "B3LYP-D4": 1.999}, {"member": "glycinate, as C₂H₅NO₂", "note": "In [NbO(C₂H₄NO₂)(OH)₃]⁻.", "B3LYP-D4": 2.258}, {"member": "malonate, as C₃H₄O₄", "note": "In [NbO(C₃H₂O₄)(OH)₂(H₂O)]⁻.", "B3LYP-D4": 2.106}, {"member": "oxalate, as C₂H₂O₄", "note": "In [NbO(C₂O₄)(OH)₂(H₂O)]⁻.", "B3LYP-D4": 2.137}, {"member": "peroxide, as H₂O₂", "note": "In [NbO(O₂)(OH)₂(H₂O)₂]⁻.", "B3LYP-D4": 2.003}, {"member": "phosphate, as H₃PO₄", "note": "In [NbO(HPO₄)(OH)₂(H₂O)]⁻.", "B3LYP-D4": 2.145}, {"member": "silicate, as H₄SiO₄", "note": "In [NbO(H₃SiO₄)(OH)₃(H₂O)]⁻.", "B3LYP-D4": 2.025}]}]}